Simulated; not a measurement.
{"formula": "CuMn5(PO4)4", "space_group": "P2_1", "property": "band gap and magnetic moments under pressure", "method": {"name": "r²SCAN+U (U = 1.7 eV on Mn), from cells of slightly less and more volume with the shape and atoms relaxed, at 0 K", "program": "dft", "known_error": "In our tests of r²SCAN on nine mostly stiff crystals without moments, the gap's dE/d ln V was on average 1.0 eV from the measured one and its dE/dP 7 meV per GPa, though a soft crystal's error per GPa can be many times that, and those tests say nothing of a magnet's slopes."}, "notes": ["The remaining notes are on the crystal's structure and ground state.", "r²SCAN binds monovalent Cu in oxides too weakly against divalent Cu and the metal, by about 0.1 eV for each Cu atom in our test against measurement. So it makes Cu₂O unstable against CuO and Cu, though the real one is stable.", "r²SCAN+U can choose the wrong magnetic order, or give one to a crystal that really has none."], "caution": "Some of these results are doubtful; see the notes after them.", "values": {"gap_slope_with_pressure_meV_per_GPa": null, "gap_slope_with_log_volume_eV": null, "least_direct_gap_slope_with_log_volume_eV": -0.43, "log_moment_slope_with_log_volume": 0.04, "hydrostatic_bulk_modulus_GPa": 71.5}, "structure": {"cell": {"a": 6.092, "b": 11.708, "c": 8.841, "beta": 99.01}, "sites": [["Cu", "2a", 0.0818, 0.0045, 0.1971], ["Mn", "2a", 0.0882, 0.3555, 0.4523], ["Mn", "2a", 0.124, 0.6528, 0.1271], ["Mn", "2a", 0.3778, 0.2625, 0.8799], ["Mn", "2a", 0.4126, 0.5781, 0.5591], ["Mn", "2a", 0.4259, 0.8954, 0.7622], ["P", "2a", 0.047, 0.3735, 0.1124], ["P", "2a", 0.1406, 0.1085, 0.5892], ["P", "2a", 0.3614, 0.8236, 0.4051], ["P", "2a", 0.4363, 0.5347, 0.894], ["O", "2a", -0.0016, 0.4926, 0.0336], ["O", "2a", 0.0773, 0.284, 0.9904], ["O", "2a", 0.0741, 0.5359, 0.4335], ["O", "2a", 0.1284, 0.1805, 0.7352], ["O", "2a", 0.1349, 0.8371, 0.7972], ["O", "2a", 0.1461, 0.8966, 0.373], ["O", "2a", 0.1562, 0.1845, 0.452], ["O", "2a", 0.2211, 0.5291, 0.7759], ["O", "2a", 0.252, 0.3831, 0.2364], ["O", "2a", 0.3545, 0.0351, 0.6172], ["O", "2a", 0.3489, 0.7554, 0.5523], ["O", "2a", 0.3723, 0.7434, 0.2676], ["O", "2a", 0.3795, 0.0634, 0.2035], ["O", "2a", 0.4187, 0.63, 0.0118], ["O", "2a", 0.4259, 0.3963, 0.5738], ["O", "2a", 0.486, 0.4203, 0.9782]], "relaxed_in": "r²SCAN+U (U = 1.7 eV on Mn)", "starting_structure": "a calculated one from the Alexandria database"}, "ground_state": {"method": "r²SCAN+U", "program": "dft", "energy_above_hull_meV_per_atom": 17, "band_gap_eV": 0.38, "magnetic_order": "antiferromagnetic", "kind_of_order_is_decided_in_this_method": false}, "notes_on_the_results": {"notes": ["With 1% less and more volume (steps of 0.01 in ln V), and the shape and atoms relaxed, in the same magnetic order, the pressure changes by +0.71 and −0.72 GPa, which is a bulk modulus of 71.5 GPa. Each 1% of volume changes a by 0.18%, b by 0.48% and c by 0.34%, and the angles too.", "The r²SCAN+U gap changes by −12 meV when squeezed and by +6 meV when stretched. Those make no single slope, as the bottom of the conduction bands moves to another k-point when squeezed. The squeezed side alone gives a dE/d ln V of 1.19 eV and the stretched side 0.60, and neither counts as a result.", "The least direct gap changes by +4 meV when squeezed and by −4 meV when stretched, so its dE/d ln V is −0.43 eV and its dE/dP is 6.0 meV per GPa.", "The integral of the spin density's size, which is 0.98 μB per atom, changes by −0.04% when squeezed and by +0.04% when stretched, so d ln m/d ln V is 0.04.", "A slope of under 1 eV in the volume is within the method's error, so even its sign is unsure.", "The remaining notes are on the crystal's structure and ground state.", "The magnetic order is undecided, since the lowest states are too close to rank with confidence.", "The crystal has moments on Cu, which has no U, and in our tests on such compounds the gap in r²SCAN+U was typically a third of HSE06's."]}, "run_times": {"this_property": ["r²SCAN+U relaxation in a fixed cell, 7 runs (52 atoms, 60 k-points, spin-polarised): from 3.2 min (2 steps) to 11 min (6 steps) on 16 vCPUs (Intel Xeon), summing to 47 min.", "r²SCAN+U single point with band energies, 3 runs (52 atoms, 60 k-points, bands at 50 k-points, spin-polarised): 3.0 to 4.5 min each on 16 vCPUs (Intel Xeon), summing to 11 min.", "Together these used 15 vCPU-hours."]}}